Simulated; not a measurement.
{"formula": "AuAsS", "space_group": "Pca2_1", "property": "point defect", "of": {"defect": "N on S's site"}, "method": {"name": "r²SCAN+rVV10 supercell at one k-point, searched from several starting structures in PBEsol, corrected for its size, and set against HSE06's band edges", "program": "VASP 6.6.1, with our DFT code for the band edges and the permittivity, and pydefect 0.10.1 for the correction", "known_error": "Twenty-four acceptors' levels were 0.26 eV from measured ones on average, and mostly too deep; formation energies were 0.5 eV off for Schottky and Frenkel pairs, nearly all in halides, and a like calculation of neutral oxygen vacancies was 0.8 eV off."}, "notes": ["Charges from +1 to −1 were calculated, in a supercell of 48 atoms whose images lie 11.3 Å apart. There, at one mean-value k-point, away from Γ, VASP relaxed eight defect structures with PBEsol, and then, with r²SCAN+rVV10, the best at each charge that the defect held. A relaxation stops, often at its first step in the second functional, once it is predicted to gain under 4 meV more in the first or 8 meV in the second, and that gain is counted. One that runs out of steps may have up to 50 meV left. The size correction (after Kumagai and Oba) uses a static permittivity of 9 to 21 by axis.", "N₂ is taken as no richer than at 1000 K and 1 bar, and all else is at 0 K.", "Only the nearest neighbours are listed, so longer bonds may be left out."], "caution": "Some of these results are doubtful; see the notes after them.", "structure": {"cell": {"a": 7.948, "b": 5.825, "c": 5.666}, "sites": [["Au", "4a", 0.0016, 0.2494, 0], ["As", "4a", 0.0988, 0.1393, 0.4011], ["S", "4a", 0.0871, 0.6406, 0.1033]], "relaxed_in": "r²SCAN+rVV10", "starting_structure": "a calculated one from the Alexandria database"}, "values": {"host_band_gap_eV": 0.84, "stable_charges": [0, -1], "transition_levels": [{"charges": "0/-1", "above_valence_band_eV": 0.31, "below_conduction_band_eV": 0.54}], "formation_energy_with_fermi_level_at_valence_band_top_eV": {"0": 3.2, "-1": 3.51}, "formation_energy_with_fermi_level_in_mid_gap_eV": 3.08, "growth_for_these_energies": {"favours_the_defect": "most", "chemical_potentials_from_elements_at_0_K_eV": {"N": -1.03, "S": -0.29}, "in_equilibrium_with": ["the phases into which the crystal would decompose, in its place", "elemental Au", "N₂ gas at 1000 K and 1 bar", "solid As₄S₄ from the Materials Project", "solid Au₂As₃ (structure by analogy)"]}, "unpaired_electrons": {"0": 1, "-1": 0}}, "ground_state": {"method": "r²SCAN+rVV10", "program": "our DFT code", "energy_above_hull_meV_per_atom": 5, "magnetic_order": "none"}, "notes_on_the_results": {"notes": ["Aligned by the mean electrostatic potential, HSE06's valence-band top lies 0.20 eV below r²SCAN+rVV10's, and its conduction-band bottom 0.14 eV above r²SCAN+rVV10's, whose gap is 0.51 eV with the supercell's settings. These values leave out spin–orbit coupling, which hardly changes the ground state's gap. Unless it is said below, a deep level stays put while those edges move, so its depth changes by that edge's shift.", "At a charge of 0 the hole has a wide orbital made of the band's own states, so that hole's energy is counted from the valence-band top, and moves with it from r²SCAN to HSE06.", "At a charge of −1, it has 1 As at 1.80 Å and 2 Au at 2.18 Å, where S had 1 As at 2.27 Å and 2 Au at 2.44 Å, and lies 0.6 Å off the site. At a charge of 0, with one unpaired electron and 35% of the atoms' spin on one N, it has 1 As at 1.78 Å and 2 Au at 2.19 Å, where S had 1 As at 2.27 Å and 2 Au at 2.44 Å, and lies 0.6 Å off the site.", "These energies put the crystal 5 meV per atom above its competing phases of other formulas, which is within the functional's error, so it is taken as level with them, which narrows the chemical potentials' range or fixes them.", "The following capture's numbers are only for information, and aren't settled, since a carrier has a wide orbital, which so small a cell confines. At a charge of 0 the defect can capture an electron from the conduction-band bottom, which frees 0.54 eV. The atoms then move, by 1.8 amu^½ Å in mass-weighted distance, and give 0.10 eV to phonons, so the emission peaks at 0.44 eV. By the forces that set off that motion, the phonons' mean energy is 26 meV, and so the Huang–Rhys factor is 3.9. That makes the band 0.12 eV wide at half its height in the cold, and 0.18 eV at 300 K. The two states' parabolas cross 0.46 eV up, which is the classical barrier to capture without light. Any error in HSE06's gap passes into these energies.", "With the Fermi level at the valence-band top, the formation energy is 3.23 eV at a charge of +1. By these runs that charge is never stable, and in a larger cell the defect may not keep it.", "The remaining notes are on the crystal's structure and ground state.", "At its size, the gap in r²SCAN+rVV10 is typically 20 to 40% too narrow, by our tests, and can be under half the real one."]}, "run_times": {"this_property": ["Our DFT code, r²SCAN single point, 2 runs (12 atoms): 13 s (36 k-points) and 23 s (150 k-points) on 4 vCPUs (AMD EPYC).", "Our DFT code, r²SCAN single point with band energies (12 atoms, 96 k-points, bands at 116 k-points): 12 s on 16 vCPUs (AMD EPYC).", "Our DFT code, r²SCAN single point with band energies, 6 runs (12 atoms): from 18 s (96 k-points, bands at 10 k-points) to 25 s (96 k-points, bands at 22 k-points) on 4 vCPUs (AMD EPYC), summing to 2.0 min.", "Our DFT code, HSE06 single point with band energies (12 atoms, 64 k-points, bands at 4 k-points): 2.4 min on 16 vCPUs (AMD EPYC).", "Our DFT code, r²SCAN DFPT Γ-point phonons, permittivity and Born charges with their ground state (12 atoms, 96 k-points, further k-points of its own for the field's response): 2.0 min on 16 vCPUs (AMD EPYC).", "pydefect, finite-size charge corrections, 10 runs: 2 s each on 4 vCPUs (AMD EPYC), summing to 20 s.", "Its runs, timed or not, include those on the perfect crystal, and any on an element, but not those behind its hull of competing phases."]}}